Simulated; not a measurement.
{"what": "The least recoil energy that knocks O off a surface, as in sputtering and in the ion step of plasma atomic layer etching", "surface": "bare rutile SnO₂(110)", "kick": "It's given to the O atom, 50° from the outward normal, towards one azimuth that was drawn at random from those with no atom straight ahead.", "series": "Other records change the material, its ending, the modifier, its coverage, the kicked atoms or the angle.", "method": "Born–Oppenheimer molecular dynamics in plane-wave PAW DFT, with r²SCAN in VASP, a cutoff of 400 eV and no dipole correction. It has Γ alone, Gaussian smearing of 0.08 eV, whose free energy it follows, and the PAW files O and Sn_d.", "search": "The kicked atoms are given one common velocity, and the rest start still, at 0 K. Velocity Verlet moves them on VASP's forces, with no thermostat and a time step that keeps each move under about 0.1 Å. As bonds stretch, the electrons are solved again from spin-polarised starts, and a lower state is taken. A trial near the threshold then goes back to about where that state became the lower. The energy that it still gains is added to the outward motion of the kicked atoms and their ligands. A trial ends once the leading atom has turned back, or has come clear, with whatever it carries, by 2.5 Å more than the covalent radii's sum and at least 4 Å, or by 0.8 Å less once it's over the whole slab and pulled by under 0.2 eV/Å. One that does neither in 1.6 ps or 700 steps, or that nears the slab's next image, counts as not leaving. One that is clear counts as leaving if it has energy to spare. That is its kinetic energy along the normal, less the binding that remains and the numerical drift of the total energy, of which a hot molecule, or one with atoms that weren't kicked, is charged only its rise's share. The binding comes from the slab and the fragment calculated apart, each neutral and as it stands. Kicks are tried until one that takes it off and one that doesn't lie within 6%. That assumes that a stronger kick never does less, which can fail where the atom runs into others or can take them with it. Where that seemed likely, a weaker kick was tried too.", "limits": "This is one site and one direction, and counts only the first flight. What leaves is taken to be neutral, and the electrons stay in their lowest state that was found. Their total spin is free to change, which a real flight may be too quick for, and would then cost more. There are no vibrations, which would spread the threshold, and no spin–orbit coupling, which would lower it for a heavy open-shell atom. It isn't the ion energy at which sputtering begins, since an ion passes on only part of its energy, and that has to be turned outwards.", "check_against_measurements": "Three thresholds in r²SCAN were checked against electron-beam damage. A threshold's largest part is the energy to free an atom, which was checked by 24 elements' cohesive energies, without zero-point or spin–orbit terms. In r²SCAN those are a mean of 0.36 eV (6%) off, and the differences between elements 0.51 eV (25%), of which 94% have the right sign. The three thresholds meet the marks that were set beforehand, and those differences miss theirs, of 20%. Neither check has a surface of this sort, so it's unchecked.", "slab": "Sn₄₈O₉₆, over 129 Å². The slab was cut from the bulk crystal, with 4 trilayers, of which the lowest 2 are held. Its back is bare and relaxed. Binding on this face changes with the number of layers. On the bare slab, split water is bound about 0.1 eV (6%) more weakly than with five or six. Its lattice is r²SCAN+rVV10's, from our DFT code. Its free atoms were relaxed in r²SCAN in VASP, to a largest force of 0.03 eV/Å.", "the_kicked_atoms": {"about": "In r²SCAN, before the kick. Bonds are judged by distance, up to 1.25 times the covalent radii's sum, but none is counted between a compound's cations, and only one for an H on a non-metal. Bader's charges scatter by about 0.1 e between like atoms.", "kicked_mass_Da": 16.0, "depth_of_the_O_under_the_highest_atom_Å": 0.0, "bonds_to_the_rest_Å": {"O–Sn": [1.98, 1.98]}, "Bader_charges_e": {"the_kicked_O": -1.19, "mean_of_the_atoms_that_hold_it": {"Sn": 2.51}}, "the_slab's_gap_on_these_k_points_eV": 1.42}, "trials_in_r²SCAN": [{"kick_eV": 7.123, "outcome": "O comes clear, but would fall back", "after_fs": 115, "steps_calculated": 60, "highest_rise_Å": 2.46, "kinetic_energy_along_the_normal_eV": 0.08, "binding_that_remains_eV": 0.08, "spare_eV": -0.02, "gained_by_changes_of_spin_state_eV": 0.02, "drift_of_the_total_energy_%_of_the_kick": 0.3}, {"kick_eV": 7.515, "outcome": "O leaves", "after_fs": 95, "steps_calculated": 57, "highest_rise_Å": 2.57, "kinetic_energy_along_the_normal_eV": 0.21, "binding_that_remains_eV": 0.07, "spare_eV": 0.12, "gained_by_changes_of_spin_state_eV": 0.02, "drift_of_the_total_energy_%_of_the_kick": 0.3}, {"kick_eV": 8.709, "outcome": "O leaves", "after_fs": 74, "steps_calculated": 56, "highest_rise_Å": 2.79, "kinetic_energy_along_the_normal_eV": 0.66, "binding_that_remains_eV": 0.07, "spare_eV": 0.6, "gained_by_changes_of_spin_state_eV": 0.02, "drift_of_the_total_energy_%_of_the_kick": -0.1}, {"kick_eV": 12.5, "outcome": "O leaves", "after_fs": 48, "steps_calculated": 53, "highest_rise_Å": 2.86, "kinetic_energy_along_the_normal_eV": 2.27, "binding_that_remains_eV": 0.06, "spare_eV": 2.25, "gained_by_changes_of_spin_state_eV": 0.02, "drift_of_the_total_energy_%_of_the_kick": -0.3}], "the_slowest_flight_that_left": {"about": "In r²SCAN, after the kick of 7.515 eV. The rise, the kinetic energy and the pull are along the normal, for the centre of mass of the kicked atoms with any ligands that hung on them, less any that have broken away. Their moment is that within the PAW spheres, which hold only part of it.", "columns": ["fs", "rise_Å", "kinetic_energy_eV", "the_cell's_potential_energy_eV", "pull_back_eV_per_Å", "moment_μB"], "rows": [[9.06, 0.52, 2.15, 2.33, 2.87, 0.0], [20.76, 1.01, 1.02, 4.26, 1.71, 0.94], [39.56, 1.53, 0.42, 5.35, 0.42, 1.44], [63.69, 2.02, 0.29, 5.41, 0.2, 1.51], [93.25, 2.53, 0.21, 5.47, 0.09, 1.56]], "hardest_pull_eV_per_Å": 3.18, "at_a_rise_of_Å": 0.63, "as_O_comes_clear": {"angle_from_the_normal_deg": 68, "kinetic_energy_of_its_sideways_motion_eV": 1.25, "kinetic_energy_of_the_slab_eV": 0.59, "largest_move_of_an_atom_of_the_slab_Å": 0.28}}, "tests_of_the_method": {"The frozen removal energy in r²SCAN on a shifted 2×2 mesh": {"eV": 5.89, "difference_eV": 0.36, "difference_%": 6.6}, "The frozen removal energy in r²SCAN with harder or semicore PAW files at 600 eV": {"eV": 5.53, "difference_eV": 0.01, "difference_%": 0.2}, "The whole search in PBEsol, on the slab relaxed in it at the same lattice": {"eV": 7.54, "difference_eV": 0.35, "difference_%": 4.9, "between_eV": [7.364, 7.769]}, "The whole search in RPBE, on the slab relaxed in it at the same lattice": {"eV": 5.88, "difference_eV": -1.31, "difference_%": -18.2, "between_eV": [5.635, 5.945]}}, "structure": {"about": "In Å, with atoms counted from 0.", "cell": [[11.709, 0.0, 0.0], [4.018, 10.997, 0.0], [0.0, 0.0, 26.9]], "symbols": ["O", "O", "O", "O", "O", "O", "Sn", "Sn", "Sn", "Sn", "Sn", "Sn", "Sn", "Sn", "Sn", "Sn", "Sn", "Sn", "O", "O", "O", "O", "O", "O", "O", "O", "O", "O", "O", "O", "O", "O", "O", "O", "O", "O", "O", "O", "O", "O", "O", "O", "Sn", "Sn", "Sn", "Sn", "Sn", "Sn", "Sn", "Sn", "Sn", "Sn", "Sn", "Sn", "O", "O", "O", "O", "O", "O", "O", "O", "O", "O", "O", "O", "O", "O", "O", "O", "O", "O", "O", "O", "O", "O", "O", "O", "Sn", "Sn", "Sn", "Sn", "Sn", "Sn", "Sn", "Sn", "Sn", "Sn", "Sn", "Sn", "O", "O", "O", "O", "O", "O", "O", "O", "O", "O", "O", "O", "O", "O", "O", "O", "O", "O", "O", "O", "O", "O", "O", "O", "Sn", "Sn", "Sn", "Sn", "Sn", "Sn", "Sn", "Sn", "Sn", "Sn", "Sn", "Sn", "O", "O", "O", "O", "O", "O", "O", "O", "O", "O", "O", "O", "O", "O", "O", "O", "O", "O"], "positions": [[9.784, 2.749, 2.0], [12.405, 4.582, 2.0], [3.318, 6.415, 2.0], [5.939, 8.248, 2.0], [8.56, 10.081, 2.0], [7.163, 0.916, 2.0], [11.706, 0.0, 3.57], [2.619, 1.833, 3.57], [5.24, 3.666, 3.57], [7.861, 5.498, 3.57], [10.482, 7.331, 3.57], [13.104, 9.164, 3.57], [11.095, 3.666, 3.164], [13.716, 5.498, 3.164], [4.628, 7.331, 3.164], [7.25, 9.164, 3.164], [5.852, 0.0, 3.164], [8.474, 1.832, 3.164], [12.303, 1.937, 3.285], [3.216, 3.77, 3.285], [5.837, 5.603, 3.285], [8.458, 7.436, 3.285], [11.079, 9.269, 3.285], [9.682, 0.104, 3.285], [9.886, 5.394, 3.286], [12.507, 7.226, 3.286], [3.42, 9.059, 3.286], [6.041, 10.892, 3.286], [4.644, 1.728, 3.286], [7.265, 3.561, 3.286], [9.784, 2.749, 4.616], [12.405, 4.582, 4.616], [3.318, 6.415, 4.616], [5.939, 8.248, 4.616], [8.56, 10.08, 4.616], [7.163, 0.916, 4.616], [11.706, 0.0, 5.556], [2.619, 1.833, 5.556], [5.24, 3.666, 5.556], [7.861, 5.499, 5.556], [10.482, 7.332, 5.556], [13.103, 9.165, 5.556], [9.784, 2.749, 6.634], [12.405, 4.582, 6.634], [3.318, 6.415, 6.634], [5.939, 8.248, 6.634], [8.56, 10.081, 6.634], [7.163, 0.916, 6.634], [1.308, 0.916, 6.898], [3.93, 2.749, 6.898], [6.551, 4.582, 6.898], [9.172, 6.415, 6.898], [11.793, 8.248, 6.898], [14.414, 10.081, 6.898], [10.341, 4.743, 6.744], [12.962, 6.576, 6.744], [3.875, 8.409, 6.744], [6.496, 10.242, 6.744], [5.099, 1.077, 6.744], [7.72, 2.91, 6.744], [11.848, 2.589, 6.745], [2.76, 4.422, 6.745], [5.381, 6.254, 6.745], [8.002, 8.087, 6.745], [10.624, 9.92, 6.745], [9.226, 0.756, 6.745], [11.706, 0.0, 8.166], [2.619, 1.833, 8.166], [5.24, 3.666, 8.166], [7.861, 5.498, 8.166], [10.482, 7.331, 8.166], [13.104, 9.164, 8.166], [9.782, 2.748, 8.726], [12.404, 4.581, 8.726], [3.316, 6.414, 8.726], [5.937, 8.247, 8.726], [8.559, 10.08, 8.726], [7.161, 0.915, 8.726], [11.707, 0.0, 10.266], [2.62, 1.833, 10.267], [5.241, 3.666, 10.266], [7.862, 5.499, 10.267], [10.483, 7.332, 10.267], [13.104, 9.164, 10.266], [11.093, 3.665, 9.998], [13.714, 5.497, 9.998], [4.627, 7.33, 9.998], [7.248, 9.163, 9.998], [5.851, -0.001, 9.998], [8.472, 1.832, 9.998], [12.264, 1.993, 10.151], [3.177, 3.826, 10.151], [5.798, 5.659, 10.151], [8.419, 7.492, 10.151], [11.041, 9.325, 10.151], [9.643, 0.16, 10.151], [9.925, 5.338, 10.15], [12.547, 7.171, 10.15], [3.459, 9.004, 10.15], [6.08, 10.837, 10.149], [4.683, 1.673, 10.149], [7.304, 3.506, 10.15], [9.782, 2.749, 11.346], [12.404, 4.582, 11.346], [3.316, 6.415, 11.346], [5.937, 8.248, 11.346], [8.559, 10.081, 11.346], [7.161, 0.917, 11.346], [4.019, 10.996, 12.295], [2.622, 1.831, 12.295], [5.243, 3.664, 12.295], [7.864, 5.497, 12.295], [10.485, 7.331, 12.295], [13.106, 9.163, 12.295], [9.786, 2.749, 13.335], [12.407, 4.582, 13.335], [3.319, 6.415, 13.335], [5.941, 8.248, 13.336], [8.562, 10.081, 13.336], [7.164, 0.916, 13.336], [1.311, 0.917, 13.755], [3.931, 2.75, 13.755], [6.553, 4.582, 13.755], [9.174, 6.415, 13.755], [11.795, 8.248, 13.755], [14.416, 10.081, 13.755], [10.382, 4.688, 13.629], [13.003, 6.521, 13.629], [3.915, 8.354, 13.629], [6.537, 10.186, 13.629], [5.139, 1.022, 13.63], [7.76, 2.855, 13.629], [11.811, 2.644, 13.625], [2.724, 4.477, 13.625], [5.345, 6.309, 13.625], [7.966, 8.142, 13.625], [10.587, 9.975, 13.625], [9.19, 0.811, 13.625], [11.707, 0.002, 14.926], [2.62, 1.835, 14.926], [5.241, 3.668, 14.926], [7.862, 5.501, 14.926], [10.484, 7.334, 14.926], [13.105, 9.167, 14.926]], "held_atoms": [0, 1, 2, 3, 4, 5, 6, 7, 8, 9, 10, 11, 12, 13, 14, 15, 16, 17, 18, 19, 20, 21, 22, 23, 24, 25, 26, 27, 28, 29, 30, 31, 32, 33, 34, 35, 36, 37, 38, 39, 40, 41, 42, 43, 44, 45, 46, 47, 48, 49, 50, 51, 52, 53, 54, 55, 56, 57, 58, 59, 60, 61, 62, 63, 64, 65, 66, 67, 68, 69, 70, 71], "kicked_atoms": [138], "direction_of_the_kick": [-0.38, -0.665, 0.643], "moves_of_over_0.2_Å_by_the_end_of_the_trial_at_7.515_eV": {"Sn 120": [0.15, 0.11, -0.13], "Sn 125": [-0.19, -0.15, 0.05], "O 128": [0.0, 0.0, 0.27], "O 129": [-0.04, 0.01, 0.25], "O 132": [0.0, -0.05, 0.23], "O 137": [0.04, -0.01, 0.28], "O 138": [-1.96, -3.78, 2.57]}}, "run_times": ["r²SCAN relaxation in VASP (144 atoms): 890 s on 32 vCPUs (AMD EPYC).", "single point in VASP (r²SCAN), 10 runs (143 to 144 atoms): 341 to 1,497 s each on 32 vCPUs (AMD EPYC, Intel Xeon).", "single points of a free atom or molecule in VASP, in several spin states (r²SCAN), 2 runs (1 atoms): 37 to 46 s each on 16 vCPUs (AMD EPYC).", "a leg of a r²SCAN trajectory in VASP, 19 runs (144 atoms): 1,495 to 6,878 s each on 32 vCPUs (AMD EPYC, Intel Xeon).", "PBEsol relaxation in VASP (144 atoms): 603 s on 32 vCPUs (AMD EPYC).", "a leg of a PBEsol trajectory in VASP, 6 runs (144 atoms): 650 to 4,836 s each on 32 vCPUs (AMD EPYC, Intel Xeon).", "single point in VASP (PBEsol), 2 runs (143 atoms): 321 to 470 s each on 32 vCPUs (AMD EPYC).", "single points of a free atom or molecule in VASP, in several spin states (PBEsol) (1 atoms): 27 s on 16 vCPUs (AMD EPYC).", "RPBE relaxation in VASP (144 atoms): 677 s on 32 vCPUs (Intel Xeon).", "a leg of a RPBE trajectory in VASP, 11 runs (144 atoms): 2,053 to 4,995 s each on 32 vCPUs (AMD EPYC, Intel Xeon).", "single point in VASP (RPBE), 4 runs (143 atoms): 382 to 554 s each on 32 vCPUs (AMD EPYC).", "single points of a free atom or molecule in VASP, in several spin states (RPBE) (1 atoms): 9 s on 16 vCPUs (AMD EPYC).", "single points in VASP (r²SCAN, r²SCAN+rVV10, PBEsol, RPBE), 2 runs (143 to 144 atoms): 352 to 433 s each on 32 vCPUs (AMD EPYC).", "single points of a free atom or molecule in VASP, in several spin states (r²SCAN, r²SCAN+rVV10, PBEsol, RPBE) (1 atoms): 45 s on 16 vCPUs (AMD EPYC).", "r²SCAN single point in VASP, with Bader's charges by critic2 (144 atoms): 361 s on 32 vCPUs (AMD EPYC).", "single points in VASP (r²SCAN, HSE06), 2 runs (143 to 144 atoms): 2,036 to 2,280 s each on 32 vCPUs (AMD EPYC, Intel Xeon).", "single points of a free atom or molecule in VASP, in several spin states (r²SCAN, HSE06) (1 atoms): 55 s on 16 vCPUs (AMD EPYC)."]}